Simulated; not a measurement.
{"formula": "Y2O3", "space_group": "Ia-3", "property": "the elastic constants, and the bulk, shear and Young's moduli", "method": {"name": "small strains, starting from the crystal as relaxed in r²SCAN+rVV10", "program": "our DFT code", "run_in": "r²SCAN+rVV10", "as_run": ["Our DFT code strained the relaxed crystal, in r²SCAN+rVV10."], "in_general": "The cell is strained slightly along each independent direction, its atoms are relaxed, and the elastic constants are read from the stresses, in the ground state's own method and magnetic order. The moduli are Hill's means for a dense polycrystal at 0 K. They say how a perfect crystal gives at first, and nothing of when it yields or breaks. Our DFT code, VASP or ABINIT gives the forces and stresses, and our own scripts fit the constants to them. Outside our DFT code they also relax the atoms, and they correct VASP's stress for its cutoff."}, "notes": ["Our DFT code strained the relaxed crystal, in r²SCAN+rVV10."], "structure": {"cell": {"a": 10.584}, "sites": [["Y", "8a", 0, 0, 0], ["Y", "24d", 0.2824, 0, 0.25], ["O", "48e", 0.0983, 0.1409, 0.6298]], "relaxed_in": "r²SCAN+rVV10", "starting_structure": "a measured one from the Crystallography Open Database"}, "values": {"bulk_modulus_in_GPa": 152, "shear_modulus_in_GPa": 66, "Young's_modulus_in_GPa": 173}, "notes_on_the_results": {"notes": ["Elastic constants in GPa (atoms relaxed under strains of about 1%): C₁₁ = 225, C₁₂ = 116, C₄₄ = 74.8.", "A polycrystal, by Hill's mean: bulk modulus 152 GPa, shear modulus 65.9 GPa, Young's modulus 173 GPa, Poisson's ratio 0.31."]}, "run_times": {"this_calculation": ["Our DFT code, r²SCAN+rVV10 relaxation in a fixed cell for the elastic constants, 3 runs (40 atoms, 32 k-points): from 28 s (3 steps) to 67 s (5 steps) on 16 vCPUs (AMD EPYC), summing to 2.7 min."]}}